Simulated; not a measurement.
{"formula": "HgCdTe2", "space_group": "P-4m2", "property": "point defect", "of": {"defect": "interstitial H"}, "method": {"name": "DD-RSH-CAM supercell at one k-point, with the atoms held where r²SCAN+rVV10 left them after a search in PBEsol, and corrected for its size", "program": "VASP 6.6.1, with our DFT code for the band gap and the permittivities, and pydefect 0.10.1 for the correction", "known_error": "Hydrogen's levels were 0.13 eV from measured ones on average in eight semiconductors."}, "notes": ["Charges from +1 to −1 were calculated, in a supercell of 48 atoms whose images lie 12.2 Å apart. There, at one mean-value k-point, away from Γ, VASP relaxed ten defect structures with PBEsol, and then, with r²SCAN+rVV10, the best at each charge that the defect held. A relaxation stops, often at its first step in the second functional, once it is predicted to gain under 4 meV more in the first or 8 meV in the second, and that gain is counted. One that runs out of steps may have up to 50 meV left. The size correction (after Kumagai and Oba) uses a static permittivity of 15.3 to 17.5 by axis. Across a direct gap of only 0.34 eV that permittivity may be too large, and so the correction too small.", "A shallow level's depth isn't the hybrid's own, since the model takes its mass and permittivity from the study in r²SCAN.", "The remaining notes are on the crystal's structure and ground state.", "The ground state's two gaps alone don't show whether spin–orbit coupling has inverted the bands.", "With spin–orbit coupling a gap in r²SCAN+rVV10 is usually too narrow, unless the bands are inverted, so it needn't be nearer the real one than the gap without."], "caution": "Some of these results are doubtful; see the notes after them.", "values": {"host_band_gap_eV": 0.96, "stable_charges": [1, 0], "transition_levels": [{"charges": "+1/0", "above_valence_band_eV": 0.96, "below_conduction_band_eV": 0.0, "kind": "shallow donor"}]}, "structure": {"cell": {"a": 4.615, "c": 6.511}, "sites": [["Hg", "1a", 0, 0, 0], ["Cd", "1c", 0.5, 0.5, 0.5], ["Te", "2g", 0, 0.5, 0.2511]], "relaxed_in": "r²SCAN+rVV10", "starting_structure": "an ordered model of a disordered alloy, made by putting other elements into a structure from the Materials Project or the Crystallography Open Database and relaxing it with the learned potential PET-OMat"}, "ground_state": {"method": "r²SCAN+rVV10", "program": "our DFT code", "energy_above_hull_meV_per_atom": 5, "magnetic_order": "none"}, "notes_on_the_results": {"notes": ["VASP then ran DD-RSH-CAM on three of the defect's structures and on the perfect cell, with the atoms held. Those are the states that were stable in r²SCAN or might become so, and the hybrid hasn't tested any other charge. The valence-band top is the perfect cell's highest level, moved by r²SCAN's step from its k-point to the true top, and the gap of 1.0 eV is DD-RSH-CAM's by our DFT code. These values leave out spin–orbit coupling, which narrows the ground state's gap by 0.24 eV. DD-RSH-CAM's share of exact exchange falls from 100% at short range to 9% at long range, which is the inverse of the crystal's electronic permittivity, and is half way between at 0.4 Å.", "As the Fermi level rises through the gap, the defect's charge goes from +1 to 0. (+1/0) is shallow: no deeper state of its electron was found, and a hydrogen-like model with a calculated band mass of 0.063 free-electron masses binds it by under 0.01 eV. No negative state was found to be stable in the gap (though the crossing (+1/−1) lies only 0.25 eV inside the conduction band).", "Counting from the valence-band top, the study from r²SCAN+rVV10's energies, in HSE06's gap of 0.7 eV, has (+1/0) shallow, under 0.01 eV from the conduction-band bottom by a hydrogen-like model.", "At a charge of +1, it has 1 Te at 1.68 Å.", "In DD-RSH-CAM some of the charge is in a band at a charge of 0, so that state is left out.", "These further numbers aren't settled. A state at a charge of 0 isn't counted, since some of the charge is in a band. If it is counted, then by DD-RSH-CAM's own states, at +1, 0 and −1, (+1/0) lies 0.91 eV inside the conduction band. The energy of so spread an electron depends on the cell. At its one k-point, the perfect crystal's lowest empty level lies 1.10 eV above the conduction-band bottom, and the electron gains up to 0.15 eV by exchange with itself.", "Only its likeliest places were calculated, so a lower one may have been missed. With so narrow a gap in r²SCAN the bands are far from parabolic, so the band mass is rough, and so is a shallow level's depth. Only the nearest neighbours are listed, so longer bonds may be left out.", "Another form of this crystal is 1 meV per atom lower, so this one may be unstable to a distortion that this supercell can't hold.", "The remaining notes are on the crystal's structure and ground state.", "In r²SCAN+rVV10, a gap as narrow as this crystal's is often half the real one, or less."]}, "run_times": {"this_property": ["Our DFT code, r²SCAN DFPT permittivity and Born charges with their ground state (4 atoms, 256 k-points, 1,372-point k-mesh for the density and further k-points of its own for the field's response): 79 s on 4 vCPUs (AMD EPYC).", "Our DFT code, RPA@r²SCAN dielectric matrix at one q-point with its ground state (4 atoms, 4 k-points, 1,245 empty bands, 150 eV screening cutoff): 13 s on 16 vCPUs (AMD EPYC).", "Our DFT code, DD-RSH-CAM single point (4 atoms, 108 k-points): 35 s on 16 vCPUs (AMD EPYC).", "Our DFT code, r²SCAN single point, 2 runs (4 atoms): 6 s (64 k-points) and 9 s (256 k-points) on 4 vCPUs (AMD EPYC).", "Our DFT code, r²SCAN single point with band energies, 4 runs (4 atoms): from 7 s (150 k-points, bands at 3 k-points) to 12 s (150 k-points, bands at 90 k-points) on 4 vCPUs (AMD EPYC), summing to 34 s.", "Our DFT code, HSE06 single point (4 atoms, 108 k-points): 16 s on 16 vCPUs (AMD EPYC).", "Our DFT code, r²SCAN DFPT Γ-point phonons, permittivity and Born charges with their ground state (4 atoms, 256 k-points, 1,372-point k-mesh for the density and further k-points of its own for the field's response): 25 s on 16 vCPUs (AMD EPYC).", "pydefect, finite-size charge corrections, 12 runs: 2 to 3 s each on 4 vCPUs (AMD EPYC), summing to 25 s.", "Its runs, timed or not, include those on the perfect crystal, and the semilocal search for the defect's structures."]}}